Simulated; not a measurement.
{"formula": "C18H16O5S", "space_group": "P-1", "property": "refractive index and optical absorption", "method": {"name": "r²SCAN+rVV10 by independent particles, moved to HSE06's gap, without excitons, local fields, phonons or spin–orbit coupling", "program": "dft", "known_error": "In our tests on three crystals of molecules or rare-gas atoms the refractive index was 6 to 9% too high, partly because their relaxed cells are denser than the measured ones."}, "notes": ["Local fields, which are strong in a molecule or a molecular ion, would lower the index most along its bonds, and can halve the birefringence, though they hardly changed a carbonate's.", "The onsets rest on HSE06's gap, which is too narrow in such crystals, and leave out excitons, which lower a real edge and so take back much of that error, or reverse it. In our two tests, that gap lay 0.3 and 0.4 eV above the measured edge of absorption.", "Coordinates of k are in the reciprocal axes of the conventional cell.", "The remaining notes are on the crystal's structure and ground state.", "In a crystal of molecules, the gap in r²SCAN+rVV10 was typically 35 to 45% narrower than by G₀W₀ in our tests."], "caution": "Some of these results are doubtful; see the notes after them.", "values": {"refractive_index_at_long_wavelengths": 1.82, "electronic_permittivity": 3.31, "refractive_index_at_589_nm": 1.89, "refractive_index_at_589_nm_by_polarisation": {"at 40° from a": 1.61, "nearly perpendicular to the ac plane": 1.91, "at 34° from c": 2.11}, "birefringence_at_long_wavelengths": 0.408, "birefringence_at_589_nm": 0.495, "abbe_number": 15, "onset_of_direct_absorption_at_1_per_μm_eV": 3.4, "onset_above_band_gap_eV": 0.12, "onset_of_direct_absorption_at_10_per_μm_eV": 3.53, "direct_absorption_at_589_nm_per_μm": 0, "efficiency_of_an_ideal_solar_cell_0.5_μm_thick_by_direct_absorption_percent": 1.2}, "structure": {"cell": {"a": 4.896, "b": 12.189, "c": 13.542, "alpha": 69.95, "beta": 84.88, "gamma": 78.08}, "sites": [["C", "2i", -0.0101, 0.2202, 0.3425], ["C", "2i", 0.0089, 0.3457, 0.4457], ["C", "2i", 0.0921, 0.1837, 0.9104], ["C", "2i", 0.1156, 0.6749, 0.6333], ["C", "2i", 0.1288, 0.6053, 0.8713], ["C", "2i", 0.1414, 0.808, 0.7371], ["C", "2i", 0.1993, 0.922, 0.7129], ["C", "2i", 0.221, 0.722, 0.8353], ["C", "2i", 0.2116, 0.1386, 0.4], ["C", "2i", 0.2354, 0.2646, 0.5004], ["C", "2i", 0.2895, 0.7693, 0.2911], ["C", "2i", 0.3367, 0.1605, 0.4771], ["C", "2i", 0.3576, 0.9477, 0.7788], ["C", "2i", 0.3729, 0.593, 0.6846], ["C", "2i", 0.3563, 0.1117, 0.0637], ["C", "2i", 0.3807, 0.7486, 0.9011], ["C", "2i", 0.3666, 0.2935, 0.5804], ["C", "2i", 0.4571, 0.8597, 0.8718], ["H", "2i", -0.02, 0.7293, 0.1469], ["H", "2i", 0.0713, 0.574, 0.5353], ["H", "2i", 0.0822, 0.8537, 0.0446], ["H", "2i", 0.086, 0.3888, 0.1494], ["H", "2i", 0.1322, 0.9891, 0.6384], ["H", "2i", 0.1501, 0.5631, 0.9563], ["H", "2i", 0.1375, 0.8497, 0.2564], ["H", "2i", 0.2098, 0.121, 0.8739], ["H", "2i", 0.1901, 0.6925, 0.3287], ["H", "2i", 0.2902, 0.0589, 0.3803], ["H", "2i", 0.4157, 0.034, 0.757], ["H", "2i", 0.4387, 0.752, 0.2311], ["H", "2i", 0.4676, 0.534, 0.6409], ["H", "2i", 0.4393, 0.6825, 0.9769], ["H", "2i", 0.5258, 0.6422, 0.6943], ["H", "2i", 0.4836, 0.901, 0.4824], ["O", "2i", 0.2733, 0.2041, 0.9776], ["O", "2i", 0.2841, 0.0163, 0.0873], ["O", "2i", 0.2978, 0.3861, 0.5992], ["O", "2i", 0.3777, 0.5384, 0.1381], ["O", "2i", 0.428, 0.7939, 0.3687], ["S", "2i", 0.334, 0.4923, 0.819]], "relaxed_in": "r²SCAN+rVV10", "starting_structure": "a measured one from the Crystallography Open Database"}, "ground_state": {"method": "r²SCAN+rVV10", "program": "dft", "energy_above_hull_meV_per_atom": 203, "magnetic_order": "none"}, "notes_on_the_results": {"notes": ["Every transition is moved up by 0.86 eV, which makes the least direct gap 3.40 eV, as in HSE06. The band gap in HSE06 is 3.28 eV, and without phonons nothing is absorbed between the two.", "The transition across r²SCAN+rVV10's least direct gap, at the zone-boundary point k = (0.5, 0.5, 0), is weak: its Kane energy 2|p|²/m is 0.26 eV, as a mean over polarisations. The first transition at that point whose mean Kane energy is 1 eV or more lies 0.80 eV higher.", "Some polarisation reaches 1 per μm at 3.40 eV, but from 3.74 to 4.14 eV none does, and only at 4.25 eV do they all. The first polarisation lies at 29° from c and the last at 46° from a, 78° apart. In between, the strongest absorption falls back to 0.00 per μm, at 3.87 eV.", "Up to 10 eV, the mean ε₂, smoothed by 0.1 eV, has 5 peaks, of which the lowest in energy and the most prominent are 0.86 at 3.6 eV, 6.1 at 4.4 eV, 3.2 at 5.8 eV and 3.0 at 6.4 eV.", "A weaker band lies below the main absorption, and the onset at 1 per μm may be either's."]}, "run_times": {"this_property": ["HSE06 single point with band energies (80 atoms, 12 k-points, bands at 4 k-points): 57 s on 32 vCPUs (Intel Xeon).", "r²SCAN+rVV10 single point with independent-particle optics (80 atoms, 30 k-points, 309 bands, k·p interpolation between the k-points): 3.1 min on 16 vCPUs (Intel Xeon).", "r²SCAN+rVV10 single point with independent-particle optics (80 atoms, 30 k-points, 1 k-point for the optics, 110 empty bands): 84 s on 16 vCPUs (Intel Xeon).", "Together these used 1.7 vCPU-hours."]}}